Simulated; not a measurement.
{"formula": "CrSeS", "space_group": "P-3m1", "property": "refractive index and optical absorption", "method": {"name": "r²SCAN+rVV10 by independent particles, moved to HSE06's gap, without excitons, local fields, phonons or spin–orbit coupling", "program": "dft", "known_error": "We have no test on magnets, and in our tests on 54 other crystals with direct gaps over 1.2 eV, it missed the refractive index measured below the gap by 3% on average."}, "notes": ["In a magnet one shift for all transitions is crude, and those within an ion's own shell, which colour many such crystals, are missing. Its magnetic order, with its orbitals, has less symmetry than the given structure, and so adds to any difference between polarisations. Domains, or warmth, would average that part out. Local fields would lower the index and the absorption most for light polarised perpendicular to its layers. In our tests on four layered semiconductors, that index less the one within the layers was 0.2 to 0.6 too high, so a large birefringence may be half the real one, and a small one many times too small or of the wrong sign.", "HSE06 can open a false gap in a magnetic chalcogenide, pnictide or intermetallic compound of V, Cr, Fe, Co or Ni that is really a metal, or make a real gap far too wide: in one of our tests three times the measured one.", "The onsets share the error of HSE06's gap. In our tests on 44 magnetic insulators of 3d metals, HSE06 missed the measured gap, mostly an edge of absorption, by 0.7 eV on average, and was usually too wide.", "The remaining notes are on the crystal's structure and ground state.", "Without a U, the gap in r²SCAN+rVV10 of a compound with moments on an open d shell can be several times too narrow.", "r²SCAN+rVV10 can choose the wrong magnetic order, or give one to a crystal that really has none."], "caution": "Some of these results are doubtful; see the notes after them.", "structure": {"cell": {"a": 3.214, "c": 12.527}, "sites": [["Cr", "2c", 0, 0, 0.2341], ["Se", "2d", "1/3", "2/3", 0.3635], ["S", "2d", "1/3", "2/3", 0.1224]], "relaxed_in": "r²SCAN+rVV10", "starting_structure": "a calculated one from the Open Quantum Materials Database"}, "values": {"refractive_index_at_long_wavelengths": 4.52, "electronic_permittivity": 20.4, "refractive_index_at_589_nm": 4.27, "refractive_index_at_589_nm_by_polarisation": {"across c": 4.59, "along c": 3.55}, "birefringence_at_long_wavelengths": 1.991, "birefringence_at_589_nm": 1.44, "abbe_number": null, "onset_of_direct_absorption_at_1_per_μm_eV": 0.76, "onset_above_band_gap_eV": 0.18, "onset_of_direct_absorption_at_10_per_μm_eV": 0.82, "direct_absorption_at_589_nm_per_μm": 25, "efficiency_of_an_ideal_solar_cell_0.5_μm_thick_by_direct_absorption_percent": 16.5}, "ground_state": {"method": "r²SCAN+rVV10", "program": "dft", "energy_above_hull_meV_per_atom": 205, "magnetic_order": "antiferromagnetic", "kind_of_order_is_decided_in_this_method": false}, "notes_on_the_results": {"notes": ["Every transition is moved up by 0.18 eV, which makes the least direct gap 0.76 eV, as in HSE06. The band gap in HSE06 is 0.58 eV, and without phonons nothing is absorbed between the two.", "The transition across r²SCAN+rVV10's least direct gap is weak: its Kane energy 2|p|²/m is 0.39 eV, as a mean over polarisations (0.59 across c and 0.00 along c). The first transition at that point whose mean Kane energy is 1 eV or more lies 2.44 eV higher. But absorption is strong just above that gap, so the transition across the least direct gap doesn't describe the edge.", "The polarisations' onsets lie close together: their spread, from where one reaches 1 per μm to where all do, is 0.07 eV.", "Up to 8 eV, the mean ε₂, smoothed by 0.1 eV, has peaks of 29 at 1.0 eV and 15 at 3.7 eV.", "Light of 589 nm lies above the direct gap, so the index there is the real part of a complex one, which we haven't tested and which can change fast with the wavelength. The mean index doesn't rise from 656 nm to 486, where it is 3.69 and 3.40, so it has no Abbe number.", "Sunlight (AM1.5G) offers 63.0 mA/cm² above the band gap of 0.58 eV, of which a film 500 nm thick on a mirror, with no reflection at its front, absorbs 56.9 by direct transitions. With only the radiative loss of a perfect absorber with that gap, a film's efficiency would be 16.5%.", "The order of its spins splits polarisations that the given structure makes alike, so the spread of the onsets is unsure, and the birefringence may owe something to that order.", "The remaining notes are on the crystal's structure and ground state.", "The magnetic order is undecided, since the states that were compared may fill their orbitals differently.", "In its magnetic order, a distortion strains the crystal by up to 0.7% and shifts atoms by up to 0.02 Å, which is averaged out in the structure that is given."]}, "run_times": {"this_property": ["HSE06 single point with band energies (24 atoms, 20 k-points, bands at 10 k-points, spin-polarised): 1.9 min on 16 vCPUs (AMD EPYC).", "PBEsol+U single point, 6 runs (24 atoms, 9 k-points, spin-polarised): 10 to 13 s each on 4 vCPUs (AMD EPYC), summing to 71 s.", "PBEsol+U search for the lowest filling of the orbitals (24 atoms, 9 k-points, spin-polarised, light settings): 9 s on 4 vCPUs (AMD EPYC).", "HSE06 single point (24 atoms, 20 k-points, spin-polarised): 75 s on 16 vCPUs (AMD EPYC).", "r²SCAN+rVV10 single point with independent-particle optics (24 atoms, 144 k-points, 272 bands, k·p interpolation between the k-points, spin-polarised): 3.2 min on 16 vCPUs (AMD EPYC).", "r²SCAN+rVV10 single point with independent-particle optics (24 atoms, 144 k-points, 1 k-point for the optics, 73 empty bands, spin-polarised): 88 s on 16 vCPUs (AMD EPYC).", "Together these used 2.2 vCPU-hours."]}}